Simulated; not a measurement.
{"formula": "LaMgFeAl2", "space_group": "P4/mmm", "property": "plasma frequency and Fermi velocity", "method": {"name": "r²SCAN", "program": "The DFT code and BoltzTraP2 26.3.1", "known_error": "In our tests on 28 metals, its plasma frequencies missed the measured ones by 13% in the median and were mostly too high, most of all in the magnets Fe and FeSn, at 1.7 and 2.6 times the measured."}, "notes": ["BoltzTraP2 interpolated the bands from 1639 irreducible k-points. The sums over the Fermi surface are at 300 K, without spin–orbit coupling. The plasma frequency is Drude's, unscreened. All electrons are taken to have one mean free path λ, which isn't calculated. Correlations that make electrons heavier are left out.", "These are the figures of the magnetic order that is given, and can change much with that order.", "The remaining notes are on the crystal's structure and ground state.", "r²SCAN puts the magnetic metals Cr, Fe and Co too low in energy beside many of their compounds, so one that has been made can seem unstable, most of all where that element is among its competing phases.", "r²SCAN can give a metal moments that are too large, or that the real one lacks, and can choose the wrong order."], "structure": {"cell": {"a": 4.656, "c": 4.83}, "sites": [["La", "1a", 0, 0, 0], ["Mg", "1c", 0.5, 0.5, 0], ["Fe", "1d", 0.5, 0.5, 0.5], ["Al", "2e", 0, 0.5, 0.5]], "relaxed_in": "r²SCAN", "starting_structure": "a calculated one from the Alexandria database"}, "values": {"plasma_frequency_eV": 2.44, "rms_fermi_velocity_1e5_m_per_s": 3.97, "resistivity_times_mean_free_path_1e-16_ohm_m2": 34.1, "lowest_plasma_frequency_eV": 2.4, "highest_plasma_frequency_eV": 2.53, "resistivity_times_mean_free_path_along_best_axis_1e-16_ohm_m2": 34.1, "resistivity_times_mean_free_path_along_worst_axis_1e-16_ohm_m2": 34.1}, "ground_state": {"method": "r²SCAN", "program": "dft", "energy_above_hull_meV_per_atom": 150, "magnetic_order": "antiferromagnetic"}, "notes_on_the_results": {"notes": ["The plasma frequency is 2.40 eV in the ab plane and 2.53 along c, with a root mean square of 2.44. On their own k-mesh, these sums have 0.30 states per eV and atom at the Fermi level."]}, "run_times": {"this_property": ["r²SCAN single point with band energies, 10 runs (10 atoms, 432 k-points, spin-polarised): from 13 s (bands at 40 k-points) to 85 s (bands at 819 k-points) on 16 vCPUs (Intel Xeon), summing to 6.8 min.", "BoltzTraP2, band interpolation and Boltzmann transport, 5 runs (10 atoms): from 3 s (6 bands, 40 irreducible k-points) to 20 s (8 bands, 1,639 irreducible k-points) on 4 vCPUs (AMD EPYC), summing to 36 s.", "Together these used 1.8 vCPU-hours."]}}